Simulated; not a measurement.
{"formula": "MnS2", "space_group": "Pa-3", "property": "shifts of the vibrations at Γ with pressure", "method": {"name": "harmonic modes at Γ, from force constants by displacements in r²SCAN, in cells with 2% less and more volume, with the shape and atoms relaxed, in the same magnetic order", "program": "The DFT code, with our own scripts for the modes and their slopes", "known_error": "We haven't tested a magnet's slopes against measurement, but in 14 insulators without moments, half of 62 measured slopes, all under 10 cm⁻¹ per GPa, were met within 0.4."}, "notes": ["A Grüneisen parameter is −d ln ν/d ln V, and a slope is that times the frequency over the bulk modulus, both at zero pressure and 0 K.", "In our tests, two codes' Grüneisen parameters differed by up to 0.15 for lines above 170 cm⁻¹, and mostly by up to 0.4 for those from 90 to 150, and none under 90 was compared. For a line near 90 cm⁻¹ that pressure softens fast, they were −5.9 and −4.4.", "Polar modes are taken at their transverse frequencies.", "The magnetic order lowers the symmetry, and so splits some lines. Their means are given.", "The remaining notes are on the crystal's structure and ground state.", "A real form can lie above another if it is made at high pressure or temperature. DFT can also misrank two forms, as r²SCAN puts rutile above anatase, and hcp Co above bcc.", "r²SCAN can choose the wrong magnetic order, or give one to a crystal that really has none."], "caution": "Some of these results are doubtful; see the notes after them.", "values": {"highest_mode_slope_cm-1_per_GPa": 1.9, "highest_mode_gruneisen_parameter": 0.26, "least_gruneisen_parameter_of_modes_from_50_cm-1": 0.0, "modes": [{"frequency_cm-1": 92, "symmetry": "Eu", "allowed_in": "neither Raman nor infrared", "gruneisen_parameter": 0.0, "slope_cm-1_per_GPa": 0.1, "kinetic_energy_and_motion": "Mn 72%, S 28%"}, {"frequency_cm-1": 95, "symmetry": "Tu", "allowed_in": "infrared", "gruneisen_parameter": 0.2, "slope_cm-1_per_GPa": 0.3, "kinetic_energy_and_motion": "Mn 73%, S 27%"}, {"frequency_cm-1": 117, "symmetry": "Au", "allowed_in": "neither Raman nor infrared", "gruneisen_parameter": 0.9, "slope_cm-1_per_GPa": 1.6, "kinetic_energy_and_motion": "Mn 61%, S 39%"}, {"frequency_cm-1": 132, "symmetry": "Tu", "allowed_in": "infrared", "gruneisen_parameter": 0.5, "slope_cm-1_per_GPa": 1.0, "kinetic_energy_and_motion": "Mn 68%, S 32%"}, {"frequency_cm-1": 184, "symmetry": "Tu", "allowed_in": "infrared", "gruneisen_parameter": 1.56, "slope_cm-1_per_GPa": 4.4, "kinetic_energy_and_motion": "Mn 65%, S 35%; stretches Mn–S"}, {"frequency_cm-1": 193, "symmetry": "Au", "allowed_in": "neither Raman nor infrared", "gruneisen_parameter": 1.29, "slope_cm-1_per_GPa": 3.8, "kinetic_energy_and_motion": "S 61%, Mn 39%; shifts S₂ groups"}, {"frequency_cm-1": 212, "symmetry": "Tu", "allowed_in": "infrared", "gruneisen_parameter": 2.22, "slope_cm-1_per_GPa": 7.2, "kinetic_energy_and_motion": "S 68%, Mn 32%; shifts S₂ groups"}, {"frequency_cm-1": 222, "symmetry": "Eu", "allowed_in": "neither Raman nor infrared", "gruneisen_parameter": 2.37, "slope_cm-1_per_GPa": 8.0, "kinetic_energy_and_motion": "S 72%, Mn 28%; shifts S₂ groups"}, {"frequency_cm-1": 228, "symmetry": "Tg", "allowed_in": "Raman", "gruneisen_parameter": 1.15, "slope_cm-1_per_GPa": 4.0, "kinetic_energy_and_motion": "S 100%; turns S₂ groups"}, {"frequency_cm-1": 243, "symmetry": "Tu", "allowed_in": "infrared", "gruneisen_parameter": 2.05, "slope_cm-1_per_GPa": 7.6, "kinetic_energy_and_motion": "S 85%, Mn 15%; shifts S₂ groups"}, {"frequency_cm-1": 244, "symmetry": "Eg", "allowed_in": "Raman", "gruneisen_parameter": 0.94, "slope_cm-1_per_GPa": 3.5, "kinetic_energy_and_motion": "S 100%; turns S₂ groups"}, {"frequency_cm-1": 255, "symmetry": "Tg", "allowed_in": "Raman", "gruneisen_parameter": 0.99, "slope_cm-1_per_GPa": 3.8, "kinetic_energy_and_motion": "S 100%; turns S₂ groups"}, {"frequency_cm-1": 477, "symmetry": "Tg", "allowed_in": "Raman", "gruneisen_parameter": 0.31, "slope_cm-1_per_GPa": 2.2, "kinetic_energy_and_motion": "S 100%; stretches S–S"}, {"frequency_cm-1": 478, "symmetry": "Ag", "allowed_in": "Raman", "gruneisen_parameter": 0.26, "slope_cm-1_per_GPa": 1.9, "kinetic_energy_and_motion": "S 100%; stretches S–S"}], "bulk_modulus_GPa": 66}, "measured": ["Measured: bulk modulus 76 GPa (hauerite, powder, isothermal, static compression).", "Measured: bulk modulus 65.9 GPa (pyrite, powder, 300 K, synchrotron XRD in diamond anvil cell)."], "structure": {"cell": {"a": 6.056}, "sites": [["Mn", "4a", 0, 0, 0], ["S", "8c", 0.4004, 0.4004, 0.4004]], "relaxed_in": "r²SCAN", "starting_structure": "a measured one from the Crystallography Open Database"}, "ground_state": {"method": "r²SCAN", "program": "dft", "energy_above_hull_meV_per_atom": 64, "magnetic_order": "antiferromagnetic"}, "notes_on_the_results": {"notes": ["Those differ slightly, which adds to the error of any difference between the runs, and can by itself fail a check.", "A separate calculation of its harmonic spectrum, by frozen waves, found no imaginary mode at its own wavevectors.", "The remaining notes are on the crystal's structure and ground state.", "The crystal lies 64 meV per atom above another structure of this formula, one built by analogy with a form of VS₂, in space group P-3m1.", "In its magnetic order, a distortion shifts atoms by up to 0.02 Å, which is averaged out in the structure that is given.", "Without a U, the gap in r²SCAN of a compound with moments on an open d shell can be several times too narrow."]}, "run_times": {"this_property": ["r²SCAN relaxation in a fixed cell, 6 runs (24 atoms, 100 k-points, spin-polarised): from 29 s (2 steps) to 52 s (4 steps) on 16 vCPUs (AMD EPYC), summing to 3.9 min.", "r²SCAN finite-difference Γ-point phonons with their ground state (24 atoms, 48 k-points, spin-polarised): 19 min on 16 vCPUs (AMD EPYC).", "r²SCAN finite-difference Γ-point phonons with their ground state, 2 runs (24 atoms, 48 k-points, spin-polarised): 3.7 to 11 min each on 16 vCPUs.", "Together these used 10 vCPU-hours."]}}